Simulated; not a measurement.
{"material": "amorphous Ti₀.₇Sm₀.₃O₁.₈₅ on 4H-SiC", "family": "amorphous insulators on GaN and silicon carbide", "design": {"channel": "4H-SiC", "host": "Ti", "guest": "Sm", "share": 0.3, "nitrogen": 0}, "what": "one cell of amorphous Ti₀.₇Sm₀.₃O₁.₈₅", "formula": "Sm10Ti24O63", "method": "Quenched from the melt with the learned potential PET-MAD, which also gave the vibrations, and relaxed with its cell in r²SCAN (our DFT code). The gap with vibrations is from one snapshot, so its difference from the gap at rest is noisy. A gap is at Γ. It passes over one filled level for every 20 anions, and up to as many empty ones that are spread over fewer than ten atoms. The number of empty levels that are passed over is 1 in r²SCAN, 1 in HSE06, and in dielectric-dependent PBE0 1 at rest and 2 in the snapshot. So those four gaps may not all end on the same level. With 1 empty level passed over in each, and the same filled ones, the gaps would be 3.59, 4.80, 5.36 and 5.07 eV. Our DFT code is version 0.2.0, and VASP is version 6.6.1, in our patched build r10. PET-MAD gives forces in two ways, as the gradient of its energy and by a quicker direct prediction, which needn't agree with it. This cell was quenched with the gradient, and the glasses in the method's own check against measurements with the direct forces. The optical permittivity is from r²SCAN in VASP.", "check_against_measurements": {"summary": "Barriers for holes were compared with 18 photoemission values from three groups, mostly of simple oxides on GaN. A change of insulator within one group's values was 0.63 eV off, against 1.03 eV for predicting no change, but among the metal oxides alone it was hardly better than predicting no change. Barriers for electrons failed the same check (1.6 eV off, no better than no change), and oxynitrides, the interface's own dipole and the other properties are unchecked.", "properties": {"barrier for holes": {"bar": "missed, with an error in a change of 0.63 eV, where 0.5 was allowed and predicting no change gives 1.03", "least_change_taken_as_resolved": "0.65 eV"}}, "failed": {"barrier for electrons": "an error in a change of 1.63 eV, against a bar of 0.50 and 1.60 for predicting no change"}}, "known_limit": "Against 12 measured cases on GaN and SiC, ten of this method's conduction edges were within about 0.8 eV, as often high as low. MgO's was about 3 eV too low, and that of an oxide of Al and Ti 1.5 eV too high. So a change in the barrier for electrons between insulators was no better than predicting none. Where our DFT code holds a lanthanide's 4f shell in the core, it uses pslibrary's PAW files with an added f projector. That projector was set by agreement with VASP, so a repeat in VASP isn't wholly independent.", "caveats": ["The learned potential treated Sm as Y. DFT has Sm with its 4f shell in the core, so the edges leave out any 4f levels.", "By our own rule, a cell is partly crystallised if its cations' strongest Bragg peak is over half a perfect crystal's. Glassy ones have 0.15 to 0.4 of it, and some lie between.", "The hybrid's gaps of these glasses can miss those of real films by about 2 eV either way. Silica's is 9.9 eV against a measured 8.9 (Afanas'ev and Stesmans, 2000), and MgO's barriers on GaN are 2.3 eV for holes and 0.1 for electrons, against a measured 1.2 and 2.8 (Supardan and colleagues, 2019)."], "quench_ps": 13.8, "partly_crystallised": false, "density_g_cm3": 4.579, "optical_permittivity_zz": 4.36, "gap_ev": {"r2scan": 3.591, "hse06": 4.795, "dielectric_dependent_pbe0": 5.364, "dielectric_dependent_pbe0_with_vibrations": 5.284}, "cations": {"Sm": {"anions_around": 7.1, "median_bond_angstrom": 2.375}, "Ti": {"anions_around": 5.292, "median_bond_angstrom": 1.912}}, "largest_force_left_ev_angstrom": 0.225, "structure_from_learned_potential": {"lattice_angstrom": [[10.974, 0.0, 0.0], [0.0, 10.974, 0.0], [0.0, 0.0, 10.974]], "sites_fractional": [["O", 0.5985, 0.711, 0.4625], ["Sm", 0.0845, 0.458, 0.0304], ["O", 0.626, 0.1433, 0.9059], ["O", 0.9837, 0.8149, 0.8984], ["Ti", 0.4121, 0.8098, 0.6969], ["O", 0.5531, 0.8302, 0.7823], ["O", 0.6189, 0.4759, 0.4451], ["Ti", 0.036, 0.5275, 0.7097], ["O", 0.0068, 0.5066, 0.5281], ["O", 0.4139, 0.0415, 0.885], ["O", 0.4592, 0.5575, 0.8961], ["O", 0.7856, 0.7645, 0.0006], ["O", 0.591, 0.9815, 0.4299], ["O", 0.4007, 0.809, 0.2012], ["Sm", 0.2438, 0.9559, 0.4612], ["Ti", 0.7689, 0.4087, 0.8587], ["O", 0.7449, 0.7806, 0.2832], ["O", 0.2677, 0.3245, 0.7063], ["Ti", 0.2867, 0.711, 0.2553], ["O", 0.9801, 0.0458, 0.9198], ["O", 0.1041, 0.9186, 0.6208], ["O", 0.1428, 0.7942, 0.2169], ["Ti", 0.677, 0.3543, 0.5475], ["Ti", 0.1225, 0.2854, 0.7892], ["Ti", 0.3684, 0.1913, 0.8136], ["O", 0.7627, 0.9644, 0.8569], ["O", 0.8376, 0.2416, 0.8662], ["O", 0.8286, 0.5302, 0.263], ["O", 0.2093, 0.9472, 0.0217], ["O", 0.3338, 0.3317, 0.3666], ["O", 0.1528, 0.4687, 0.8367], ["O", 0.0494, 0.1213, 0.1498], ["Ti", 0.2978, 0.4542, 0.2407], ["Sm", 0.5107, 0.2469, 0.3033], ["O", 0.9153, 0.343, 0.101], ["O", 0.1755, 0.6014, 0.6413], ["Ti", 0.9679, 0.9762, 0.5446], ["O", 0.2628, 0.7602, 0.4315], ["O", 0.4238, 0.585, 0.3371], ["Ti", 0.8915, 0.6528, 0.9107], ["Ti", 0.5768, 0.9825, 0.869], ["O", 0.9482, 0.6559, 0.7432], ["O", 0.2475, 0.0236, 0.2532], ["O", 0.1861, 0.3559, 0.1732], ["O", 0.436, 0.1921, 0.6623], ["Ti", 0.5013, 0.4428, 0.0129], ["Ti", 0.1183, 0.9553, 0.1549], ["O", 0.5305, 0.1304, 0.1433], ["O", 0.5919, 0.2246, 0.4882], ["O", 0.0101, 0.7305, 0.4206], ["Ti", 0.7857, 0.1072, 0.7737], ["Sm", 0.138, 0.9334, 0.8258], ["Ti", 0.6648, 0.1951, 0.0614], ["O", 0.4122, 0.4343, 0.5664], ["O", 0.1861, 0.5513, 0.3473], ["Ti", 0.8481, 0.3676, 0.2482], ["O", 0.8279, 0.8882, 0.5082], ["Sm", 0.6412, 0.6066, 0.2766], ["Ti", 0.9556, 0.1772, 0.023], ["O", 0.2029, 0.1313, 0.7965], ["Sm", 0.3985, 0.9781, 0.0977], ["O", 0.7321, 0.5781, 0.8722], ["Ti", 0.8787, 0.909, 0.9829], ["Sm", 0.3332, 0.5124, 0.7474], ["O", 0.0812, 0.2721, 0.948], ["Ti", 0.6919, 0.8465, 0.4268], ["Sm", 0.153, 0.2062, 0.3053], ["O", 0.004, 0.3405, 0.6864], ["Sm", 0.9397, 0.7206, 0.2323], ["Ti", 0.4809, 0.5754, 0.4908], ["Ti", 0.1336, 0.6452, 0.473], ["O", 0.4291, 0.6566, 0.6327], ["O", 0.6957, 0.3818, 0.711], ["O", 0.4429, 0.3863, 0.1626], ["O", 0.8019, 0.1069, 0.0773], ["Ti", 0.3258, 0.281, 0.5387], ["O", 0.8254, 0.3245, 0.4958], ["O", 0.3711, 0.1295, 0.4546], ["Ti", 0.9957, 0.3471, 0.5085], ["O", 0.6524, 0.3638, 0.9867], ["O", 0.2896, 0.8005, 0.7966], ["O", 0.5771, 0.5765, 0.0964], ["O", 0.6969, 0.2946, 0.2275], ["Sm", 0.5958, 0.7048, 0.947], ["O", 0.9264, 0.4734, 0.8748], ["O", 0.9865, 0.3155, 0.338], ["O", 0.9021, 0.0865, 0.6559], ["O", 0.95, 0.9014, 0.1375], ["O", 0.6396, 0.0648, 0.6821], ["O", 0.1553, 0.2675, 0.5062], ["O", 0.5655, 0.9018, 0.0095], ["Ti", 0.5246, 0.071, 0.5578], ["O", 0.4026, 0.3196, 0.9113], ["O", 0.4024, 0.9445, 0.5978], ["O", 0.2737, 0.5827, 0.1329], ["O", 0.9767, 0.6215, 0.0547], ["O", 0.0552, 0.0409, 0.4201]]}, "structure_after_r2scan": {"lattice_angstrom": [[10.532, 0.043, -0.386], [0.043, 11.16, 0.017], [-0.386, 0.017, 11.306]], "sites_fractional": [["O", 0.5868, 0.743, 0.4491], ["Sm", 0.0858, 0.458, 0.027], ["O", 0.5777, 0.145, 0.871], ["O", 0.9872, 0.819, 0.8874], ["Ti", 0.4159, 0.7911, 0.6775], ["O", 0.5481, 0.8207, 0.7935], ["O", 0.6096, 0.5003, 0.4735], ["Ti", 0.0301, 0.5281, 0.7116], ["O", 0.9976, 0.5126, 0.53], ["O", 0.3922, 0.0152, 0.8786], ["O", 0.4362, 0.5563, 0.9346], ["O", 0.7825, 0.7726, 0.9833], ["O", 0.5847, 0.0128, 0.4074], ["O", 0.4297, 0.7788, 0.1351], ["Sm", 0.2456, 0.92, 0.4455], ["Ti", 0.7548, 0.4152, 0.8619], ["O", 0.7517, 0.7843, 0.2851], ["O", 0.2827, 0.3179, 0.7089], ["Ti", 0.3162, 0.6959, 0.2136], ["O", 0.9659, 0.0553, 0.9024], ["O", 0.1185, 0.9162, 0.6107], ["O", 0.1848, 0.8053, 0.243], ["Ti", 0.6571, 0.3675, 0.5629], ["Ti", 0.1311, 0.2914, 0.7931], ["Ti", 0.3843, 0.1842, 0.8193], ["O", 0.7556, 0.9688, 0.8459], ["O", 0.8162, 0.2416, 0.85], ["O", 0.8569, 0.5392, 0.2667], ["O", 0.2024, 0.939, 0.0227], ["O", 0.3369, 0.3233, 0.3684], ["O", 0.1572, 0.4625, 0.8374], ["O", 0.052, 0.1172, 0.1411], ["Ti", 0.2881, 0.4459, 0.2633], ["Sm", 0.5197, 0.2349, 0.2991], ["O", 0.9078, 0.3392, 0.0916], ["O", 0.1747, 0.5952, 0.6561], ["Ti", 0.9752, 0.9778, 0.5379], ["O", 0.3105, 0.7184, 0.5034], ["O", 0.4173, 0.5962, 0.3216], ["Ti", 0.8808, 0.6539, 0.9048], ["Ti", 0.5729, 0.9688, 0.8584], ["O", 0.9343, 0.6519, 0.7441], ["O", 0.2685, 0.0261, 0.2461], ["O", 0.1644, 0.3591, 0.1932], ["O", 0.4332, 0.1703, 0.6657], ["Ti", 0.4981, 0.441, 0.0366], ["Ti", 0.1268, 0.9583, 0.1541], ["O", 0.5318, 0.146, 0.1208], ["O", 0.5506, 0.2474, 0.5027], ["O", 0.0512, 0.7497, 0.4301], ["Ti", 0.8167, 0.1012, 0.7663], ["Sm", 0.1568, 0.9388, 0.8165], ["Ti", 0.6458, 0.1912, 0.0143], ["O", 0.3838, 0.4525, 0.5528], ["O", 0.1799, 0.5467, 0.3562], ["Ti", 0.8531, 0.3793, 0.2386], ["O", 0.8266, 0.8933, 0.5054], ["Sm", 0.652, 0.6007, 0.3031], ["Ti", 0.9529, 0.1827, 0.0179], ["O", 0.2054, 0.1384, 0.8015], ["Sm", 0.4072, 0.9806, 0.0871], ["O", 0.7153, 0.5755, 0.8925], ["Ti", 0.8841, 0.907, 0.9666], ["Sm", 0.3491, 0.5042, 0.7573], ["O", 0.0778, 0.2702, 0.9434], ["Ti", 0.6849, 0.8651, 0.4099], ["Sm", 0.1529, 0.1962, 0.3207], ["O", 0.0062, 0.3464, 0.6866], ["Sm", 0.9576, 0.7213, 0.2365], ["Ti", 0.4535, 0.5905, 0.5026], ["Ti", 0.1443, 0.6299, 0.4873], ["O", 0.4822, 0.6368, 0.6586], ["O", 0.6588, 0.4036, 0.7204], ["O", 0.4266, 0.3872, 0.1715], ["O", 0.7929, 0.1168, 0.0572], ["Ti", 0.3301, 0.2713, 0.5464], ["O", 0.8111, 0.3258, 0.5288], ["O", 0.3311, 0.122, 0.4663], ["Ti", 0.9853, 0.3526, 0.5134], ["O", 0.6502, 0.359, 0.9894], ["O", 0.2959, 0.7857, 0.7734], ["O", 0.5952, 0.5574, 0.1152], ["O", 0.6945, 0.3385, 0.2658], ["Sm", 0.5756, 0.7103, 0.9816], ["O", 0.9182, 0.4735, 0.8679], ["O", 0.9639, 0.3068, 0.3513], ["O", 0.9331, 0.0867, 0.6536], ["O", 0.9621, 0.8931, 0.1258], ["O", 0.6647, 0.0722, 0.6588], ["O", 0.1513, 0.2821, 0.5115], ["O", 0.5877, 0.9212, 0.0066], ["Ti", 0.5274, 0.0714, 0.556], ["O", 0.402, 0.3126, 0.9186], ["O", 0.4278, 0.9331, 0.5887], ["O", 0.2518, 0.5751, 0.1283], ["O", 0.9735, 0.627, 0.0463], ["O", 0.0531, 0.0289, 0.4082]]}, "run_times": ["r²SCAN and HSE06 on the channel's crystal in our DFT code (8 atoms): 8 s on 16 vCPUs (Intel Xeon).", "melt and quench of the insulator on the channel with PET-MAD, 10 runs (274 atoms): 869 to 2,784 s each on 16 vCPUs (AMD EPYC, Intel Xeon).", "r²SCAN relaxation of the stack in our DFT code, 10 runs (370 atoms): 229 to 608 s each on 16 vCPUs (Intel Xeon).", "melt, quench and vibrations of the glass with PET-MAD, on its energy's gradient, 6 runs (97 atoms): 3,347 to 3,597 s each on 4 vCPUs (AMD EPYC).", "r²SCAN relaxation of the glass in our DFT code, 6 runs (97 atoms): 158 to 494 s each on 16 vCPUs (AMD EPYC).", "levels of the glass in our DFT code, once with HSE06 and twice with dielectric-dependent PBE0, 6 runs (97 atoms): 223 to 810 s each on 16 vCPUs (AMD EPYC, Intel Xeon)."]}